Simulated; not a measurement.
{"formula": "NaHoCl4", "space_group": "P2/c", "property": "effective masses", "method": {"name": "r²SCAN+rVV10 without spin–orbit coupling or phonons, as the bare bands' conductivity masses, averaged over each edge's carriers at 300 K", "program": "Our DFT code and BoltzTraP2 26.3.1"}, "notes": ["A carrier's mass is the harmonic mean over directions.", "The distance to the next band is the least at one k-point, among the states within 0.1 eV of the edge.", "Real 4f levels, which are left out, can lie within the gap, and then take the place of a band edge.", "Coordinates of k are in the reciprocal axes of the conventional cell.", "The remaining notes are on the crystal's structure and ground state.", "Ho is calculated as trivalent, with its 4f electrons held in the core, so their moment and levels are left out. Its PAW file is pslibrary's, regenerated with an added f projector that was set by agreement with VASP.", "The gap in r²SCAN+rVV10 is usually too narrow, but the 4f levels that are left out, above all Pr's and Tb's, can really lie inside a wide gap, and make the real one narrower still."], "caution": "Some of these results are doubtful; see the notes after them.", "values": {"electron_mass_mₑ": 1.8, "electron_masses_by_direction_mₑ": {"at 4° from c": 1.1, "along b": 2.1, "at 4° from the normal to the bc plane": 3.2}, "electron_density_of_states_mass_mₑ": 2.7, "effective_density_of_conduction_states_at_300_K_per_cm3": 1.1e+20, "conduction_bottom_at": "near k = (0.05, 0, 0.44)", "distance_to_the_next_conduction_band_eV": 0.0, "hole_mass_mₑ": 5.1, "hole_masses_by_direction_mₑ": {"at 20° from a": 2.3, "at 20° from the normal to the ab plane": 10, "along b": 18}, "hole_density_of_states_mass_mₑ": 8.2, "effective_density_of_valence_states_at_300_K_per_cm3": 5.9e+20, "valence_top_at": "zone-boundary point k = (0, 0.5, 0)", "distance_to_the_next_valence_band_eV": 0.06}, "structure": {"cell": {"a": 6.247, "b": 7.566, "c": 6.693, "beta": 91.27}, "sites": [["Na", "2e", 0, 0.1452, 0.25], ["Ho", "2f", 0.5, 0.6583, 0.25], ["Cl", "4g", 0.247, 0.1194, 0.5886], ["Cl", "4g", 0.2687, 0.3961, 0.0706]], "relaxed_in": "r²SCAN+rVV10", "starting_structure": "a guess, made by putting other elements into another crystal's structure, and relaxing or resizing it with learned potentials"}, "ground_state": {"method": "r²SCAN+rVV10", "program": "our DFT code", "energy_above_hull_meV_per_atom": 9, "magnetic_order_without_4f_moments": "none"}, "notes_on_the_results": {"notes": ["The remaining notes are on the crystal's structure and ground state.", "The crystal lies 9 meV per atom above another structure of this formula, one from the Materials Project in space group P-1."], "on_the_method": {"known_error": "We have no test on bands as narrow as its holes', whose masses depend strongly on the functional, and whose real carriers often hop as small polarons."}}, "run_times": {"this_property": ["Our DFT code, r²SCAN+rVV10 single point with band energies, 6 runs (12 atoms, 36 k-points): from 4 s (bands at 53 k-points) to 23 s (bands at 320 k-points) on 16 vCPUs, summing to 56 s.", "Our DFT code, r²SCAN+rVV10 single point with band energies (12 atoms, 36 k-points, bands at 2 k-points): 12 s on 4 vCPUs (Intel Xeon).", "BoltzTraP2, band interpolation and Boltzmann transport (12 atoms, 9 bands, 702 irreducible k-points): 21 s on 4 vCPUs (AMD EPYC).", "Together these used 17 vCPU-minutes."]}}